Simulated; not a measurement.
{"formula": "ZnWO4", "space_group": "P2_1/c", "property": "spin–orbit splittings at the band edges", "method": {"name": "r²SCAN with spin–orbit coupling", "program": "dft", "known_error": "In our tests on 11 semiconductors with no atom heavier than tellurium, r²SCAN's split-off energies were typically 5% under the measured ones (in Carrier and Wei, arXiv:cond-mat/0403409), while its gaps are usually too narrow, and its spin splittings have had only one test against measurement (Sakano et al., arXiv:1205.3005)."}, "notes": ["The bands, and so the gap, were made self-consistent with spin–orbit coupling, with no atom moved.", "The crystal has an inversion, which with time reversal keeps every level twofold, so no band's spins are split.", "Coordinates of k are in the reciprocal axes of the conventional cell."], "caution": "The crystal's structure or ground state is in some doubt; see the notes after the results.", "values": {"r²SCAN_gap_without_the_coupling_eV": 1.09, "r²SCAN_gap_with_the_coupling_eV": 1.08, "valence_top_at": "zone-boundary point k = (0.5, 0, 0)", "conduction_bottom_at": "zone-boundary point k = (0.5, 0, 0)", "valence_spin_splitting_meV": 0, "valence_spin_splitting_coefficient_α_eV_Å": 0, "conduction_spin_splitting_meV": 0, "conduction_spin_splitting_coefficient_α_eV_Å": 0}, "structure": {"cell": {"a": 5.543, "b": 4.673, "c": 5.565, "beta": 112.39}, "sites": [["Zn", "2a", 0, 0, 0], ["W", "2d", 0.5, 0, 0.5], ["O", "4e", 0.1815, 0.1894, 0.3835], ["O", "4e", 0.3667, 0.7208, 0.6833]], "relaxed_in": "r²SCAN", "starting_structure": "a calculated one from the Alexandria database"}, "ground_state": {"method": "r²SCAN", "program": "dft", "energy_above_hull_meV_per_atom": 105, "magnetic_order": "none"}, "notes_on_the_results": {"notes": ["Without the coupling, neither edge is a threefold level that lies clear of the other bands, so no split-off energy is given.", "The remaining notes are on the crystal's structure and ground state.", "The crystal lies 105 meV per atom above another structure of this formula, a measured one (COD 1520641) in space group P2/c.", "At its size, the gap in r²SCAN is typically 20 to 40% too narrow, by our tests, and can be under half the real one."]}, "run_times": {"this_property": ["r²SCAN+SOC single point with band energies (12 atoms, 64 k-points, with a search for the band edges over many further k-points): 10 s on 16 vCPUs (AMD EPYC)."]}}